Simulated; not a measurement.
{"formula": "HgGa2SnCl8", "space_group": "R-3m", "property": "relaxed structure and formation energy", "method": {"name": "r²SCAN+rVV10", "program": "our DFT code"}, "notes": ["The values with spin–orbit coupling rest on a further run, with no atom moved. All the others leave it out. In our tests on six compounds, our DFT code and VASP differed by 0.01 eV per atom on average in the coupling's effect on the formation energy.", "The hull is built from a list of measured and predicted phases of these elements, in the same method. Most of those were relaxed by a learned potential and then loosely by DFT, which in a few left the potential's cell as it was.", "A label such as Cl1 counts that element's sites, in the structure's order.", "Our list of phases has no other structure of this formula, so none was compared.", "The gap of a halide in r²SCAN+rVV10 is typically 25 to 35% too narrow, by our tests."], "values": {"formation_energy_eV_per_atom": -1.19, "energy_above_hull_meV_per_atom": 50, "cohesive_energy_eV_per_atom": 2.92, "band_gap_eV": 2.48, "gap_is_direct": false, "least_direct_gap_eV": 2.57, "density_g_per_cm3": 3.63, "volume_Å3_per_atom": 28.27, "magnetic_order": "none", "formation_energy_with_spin_orbit_eV_per_atom": -1.179, "band_gap_with_spin_orbit_eV": 2.38, "least_direct_gap_with_spin_orbit_eV": 2.48, "dimensions_of_bonding": 3, "is_polar": false, "nearest_neighbours_Å": {"Ga–Cl": 2.15, "Sn–Cl": 2.93, "Hg–Cl": 3.34}, "neighbours": {"Hg": "14 Cl (2 at 3.34 and 12 at 3.95 Å, the nearest two 180° apart)", "Ga": "4 Cl (1 at 2.15 and 3 at 2.19 Å) [GaCl₄ tetrahedron]", "Sn": "6 Cl at 2.93 Å", "Cl1": "1 Ga at 2.15 Å and 1 Hg at 3.34 Å (Ga–Cl–Hg 180°)", "Cl2": "1 Ga at 2.19 Å, 1 Sn at 2.93 Å (Ga–Cl–Sn 111°) and 2 Hg at 3.95 Å"}, "lowest_mixture_of_other_formulas": [{"formula": "Ga2SnCl8", "space_group": "C2/c", "share_of_atoms": 0.917, "formation_energy_eV_per_atom": -1.352, "structure_is_from": "Alexandria"}, {"formula": "Hg", "share_of_atoms": 0.083}], "energy_above_that_mixture_meV_per_atom": 50}, "structure": {"cell": {"a": 6.934, "c": 24.441}, "sites": [["Hg", "3a", 0, 0, 0], ["Ga", "6c", 0, 0, 0.2247], ["Sn", "3b", 0, 0, 0.5], ["Cl", "6c", 0, 0, 0.1368], ["Cl", "18h", 0.1623, 0.8377, 0.4106]], "relaxed_in": "r²SCAN+rVV10", "before_relaxation": {"source": "a calculated one from the Alexandria database", "space_group": "C2/m", "cell": {"a": 12.629, "b": 7.286, "c": 10.218, "beta": 113.55}, "sites": [["Hg", "2a", 0, 0, 0], ["Ga", "4i", 0.209, 0, 0.6308], ["Sn", "2d", 0, 0.5, 0.5], ["Cl", "4i", 0.1348, 0, 0.4011], ["Cl", "4i", 0.4014, 0, 0.7171], ["Cl", "8j", 0.1544, 0.247, 0.717]]}}, "notes_on_the_results": {"notes": ["DFT reaches this structure both by itself and after a learned potential has taken the relaxation's first steps. No distortion of lower symmetry was looked for, except any that an order of spins or orbitals brings, so the crystal may be unstable against one.", "The crystal's relaxation began in space group C2/m with 12 atoms in the primitive cell, and ended within 0.03 Å of the higher symmetry of space group R-3m.", "Through its 14 Cl, Hg shares edges with 6 Hg, 6 Ga and 6 Sn, and corners with 2 Ga. Through its 4 Cl, Ga shares edges with 3 Hg, and corners with 1 Hg and 3 Sn. Through its 6 Cl, Sn shares edges with 6 Hg, and corners with 6 Ga.", "The crystal's strongest bonds, judged by their lengths, formed layers before its relaxation, and now form a three-dimensional network. A bond that joins them, Hg–Cl, has shortened from 3.76 to 3.34 Å.", "The formation energy is relative to solid Hg, α-Ga, grey Sn and Cl₂ molecules.", "No moments survive from a start with parallel spins.", "The band gap is indirect, from a point near k = (0.27, 0.27, 1.5) to the zone-boundary point k = (0, 0, 1.5). The least direct gap lies at the zone-boundary point k = (0, 0, 1.5). Here k is in the reciprocal axes of the conventional cell."], "on_the_method": {"known_error": "On compounds with a large volume per atom in our tests, it missed measured formation enthalpies by 0.06 eV per atom and volumes by 1.7% on average. Its competing phases and elements may have used any of our builds. Put on one zero, their energies agreed within 0.13 meV per atom in nine of ten, but about one magnetic run in fifty ended in another state."}}, "run_times": {"relaxation_and_ground_state": ["The learned potential PET-MAD, first guess at the structure, which DFT may not use (12 atoms): 9 s on 4 vCPUs (Intel Xeon).", "Our DFT code, r²SCAN+rVV10 single point, 3 runs (12 atoms): from 9 s (18 k-points) to 29 s (30 k-points, spin-polarised) on 4 vCPUs (Intel Xeon), summing to 65 s.", "Our DFT code, r²SCAN+rVV10 relaxation, 3 runs (12 atoms): from 10 s (108 k-points, 2 steps) to 15 s (30 k-points, 8 steps) on 16 vCPUs (Intel Xeon), summing to 36 s.", "Our DFT code, r²SCAN+rVV10 relaxation, 2 runs (12 atoms): 10 s (18 k-points, 2 steps) and 22 s (15 k-points, 8 steps) on 4 vCPUs (Intel Xeon).", "Our DFT code, r²SCAN+rVV10 single point with band energies, 2 runs (12 atoms, 30 k-points): 6 s (bands at 54 k-points) and 9 s (bands at 67 k-points) on 16 vCPUs (Intel Xeon).", "Our DFT code, r²SCAN+rVV10+SOC single point with band energies (12 atoms, 18 k-points, bands at 11 k-points): 16 s on 16 vCPUs (Intel Xeon).", "Together these used 25 vCPU-minutes."]}}